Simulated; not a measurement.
{"title": "On CoCl₂(10-14) with one added CoCl₂ unit, one Co atom takes 2 NMe₃", "sort": "ligand addition", "process": "A model of a step in thermal atomic layer etching. Materials and reagents are varied systematically, so this pair needn't be a known or workable etch.", "surface": "CoCl₂(10-14) with one added CoCl₂ unit. The reacting atom is the added Co. As prepared it has 4 Cl as neighbours, of which 1 Cl is terminal. But the starting surface here is a rebuilt form that a search found, 0.15 eV below the prepared one in r²SCAN+rVV10, in which the Co atom has moved 2.9 Å and has 4 Cl as neighbours.", "notation": "Each energy is that of its equation's right side less the left, so it's negative where energy is released. What isn't in square brackets is a gas. NMe₃ is trimethylamine.", "series": [{"series": "On chlorides, heavier halides and chlorinated surfaces, a metal atom takes 2 NMe₃", "what_changes": "the surface", "here": "CoCl₂(10-14) with one added CoCl₂ unit"}, {"series": "On CoCl₂(10-14) with one added CoCl₂ unit, one Co atom takes 2 of a neutral base", "what_changes": "the ligand", "here": "NMe₃"}, {"series": "On CoCl₂(10-14) with one added CoCl₂ unit, one Co atom takes one NMe₃ after another", "what_changes": "their number", "here": 2}], "method": {"slab": "The slab was cut from the crystal, at r²SCAN+rVV10's lattice, as a stoichiometric and nonpolar one whose ending the learned potential PET-MAD chose. Both its sides were relaxed in r²SCAN+rVV10 before its lowest atoms were held. One formula unit was then put on top, in the lowest place that the potential found, as a model of a rough surface. Its ions start in high spin, all parallel. The searches for lower electronic states keep that order, and no Hubbard U is used. For this record DFT relaxed all but the 18 held atoms of the slab's 75 (Co₂₅Cl₅₀), in a periodic cell of 12.70 by 12.70 Å at 67° (1.49 nm²) that is 30 Å high.", "dft": "Plane-wave PAW DFT in our DFT code, with a cutoff of 570 eV (around which the plane waves fade out), the Γ point alone, Gaussian smearing of 0.02 eV and a dipole correction. Each gas is one molecule in a box, at the same cutoff. Structures were converged on r²SCAN+rVV10's own forces, to 0.03 eV/Å unless a doubt says otherwise, by our optimiser, in which a learned potential only chooses the next point. Each energy is then a single point with a search for lower electronic states, magnetic ones included. The values in HSE06-D3(BJ), rev-vdW-DF2, RPBE and ωB97M-V are such single points on r²SCAN+rVV10's structures, and not those methods' own minima or saddles. RPBE has no dispersion term, so can put a state that dispersion binds, as it does a large adsorbed molecule, far too high.", "search": "Each changed surface was searched with the potential PET-MAD-S 1.6, learned from r²SCAN without spin, with D3(BJ) added, in 288 to 480 relaxations from random starts, short hot dynamics, ligands placed anew and hops of anions. That potential was shown Mg in place of Co, and Zn for the reacting atom. The lowest forms were then annealed and ranked again by a second learned potential, for further starts. Only forms in which every ligand is whole and bonded to the reacting atom, and no other metal atom has moved by over 1.6 Å, were counted. Those counts include a deeper search, from new starts and with more moves of anions, for the surface with 2 NMe₃ on its Co atom and the surface without its Co atom and 2 Cl. The vacancy was also searched without the limit on moves, which gained 0.1 eV at most. More starts were then made from these states' forms and their relatives' (with other ligands, or more or fewer, on this slab or a like one), and most were first relaxed and ranked with a second learned potential. Such a start led DFT to the given form of [the starting surface]. This record's counts and times leave out that ranking, and the starts that weren't kept. Molecules' shapes and spins were searched with the learned potential OrbMol-v2. DFT relaxed the lowest one or few of each, and its own lowest is given. A lower form may exist.", "crystal": "The bulk crystal is CoCl₂ in the space group R-3m, relaxed in r²SCAN+rVV10, with a 7×7×7 mesh of k-points. It starts as a ferromagnet, and its largest moment in μB ends at 2.7 in HSE06-D3(BJ), 2.5 in RPBE, 2.5 in rev-vdW-DF2, 2.6 in r²SCAN+rVV10 and 2.7 in ωB97M-V."}, "known_errors": ["This sort of step hasn't been checked against measurements on surfaces.", "A search with twice the effort and another seed led DFT to a form of one of the changed surfaces over 0.1 eV lower in 11 of 46 repeated cases (by up to 1.33 eV). Those repeats were made without any deeper search. On halides, slabs with 1.5 to 2.1 times the atoms changed 12 cases' energies by 0.076 eV on average (2.1% of their mean size), and by at most 0.22. VASP, on the same structures and where it found the same total moments, changed 26 cases' energies by 0.035 eV on average (1.3% of their mean size), and by at most 0.18. A finer k-mesh changed 24 cases' energies by 0.007 eV on average (0.2% of their mean size), and by at most 0.08.", "With two or more ligands on the atom, one search alone can miss a far lower form. ", "Molecules and crystals passed our check of the changes between like cases, against measured or tabulated enthalpies, which include the vibrations that these energies lack. r²SCAN+rVV10's mean errors, with their shares of the enthalpies' mean size, were 0.17 eV (5%) for 19 sublimations of halides, 0.10 eV (9%) for 13 gaseous dimers and adducts, 0.31 eV (33%) for 9 gas reactions that each exchange two to four F for Cl (half of it from InF₃ alone) and 0.33 eV (35%) for 4 reactions that form gaseous acetylacetonates. In the first two groups its values mostly lie above the enthalpies. On r²SCAN+rVV10's structures the four shares were 4, 8, 50 and 52% in HSE06-D3(BJ); 11, 10, 39 and 46% in rev-vdW-DF2; 43, 42, 41 and 53% in RPBE; 4, 5, 35 and 24% in ωB97M-V.", "Energies are electronic ones, extrapolated to no smearing, with no zero-point, thermal or entropy terms and no spin–orbit coupling. They hold for this slab and coverage, and the slab's size wasn't varied for this case.", "These are differences between minima. No barrier was calculated, nor any decomposition of the ligands, and each gas is the one written molecule, though some would condense or form larger ones."], "values": [{"quantity": "energy to take up the last ligand", "definition": "[the surface with 1 NMe₃ on its Co atom] + NMe₃ → [the surface with 2 NMe₃ on its Co atom]", "eV": {"r²SCAN+rVV10": -0.58, "HSE06-D3(BJ)": -0.54, "rev-vdW-DF2": -0.42, "RPBE": 0.15, "ωB97M-V": -0.69}, "agreement": "The 4 methods with dispersion agree on the sign, and span 0.27 eV, or 47% of r²SCAN+rVV10's value. RPBE, without dispersion, has the opposite sign to r²SCAN+rVV10."}, {"quantity": "energy for the atom to leave with its ligands", "definition": "[the surface with 2 NMe₃ on its Co atom] → [the surface without its Co atom and 2 Cl] + CoCl₂(NMe₃)₂", "eV": {"r²SCAN+rVV10": 1.38, "HSE06-D3(BJ)": 1.36, "rev-vdW-DF2": 1.17, "RPBE": -0.22, "ωB97M-V": 1.51}, "agreement": "The 4 methods with dispersion agree on the sign, and span 0.34 eV, or 25% of r²SCAN+rVV10's value. RPBE, without dispersion, has the opposite sign to r²SCAN+rVV10."}, {"quantity": "energy for the atom to leave as its plain halide", "definition": "[the starting surface] → [the surface without its Co atom and 2 Cl] + CoCl₂", "eV": {"r²SCAN+rVV10": 1.56, "HSE06-D3(BJ)": 1.38, "rev-vdW-DF2": 1.44, "RPBE": 0.37, "ωB97M-V": 1.33}, "agreement": "The 4 methods with dispersion agree on the sign, and span 0.23 eV, or 15% of r²SCAN+rVV10's value. RPBE, without dispersion, has the same sign as r²SCAN+rVV10."}, {"quantity": "energy of the whole removal from this site", "definition": "[the starting surface] + 2 NMe₃ → [the surface without its Co atom and 2 Cl] + CoCl₂(NMe₃)₂", "eV": {"r²SCAN+rVV10": -1.2, "HSE06-D3(BJ)": -1.23, "rev-vdW-DF2": -0.96, "RPBE": -1.05, "ωB97M-V": -1.38}, "agreement": "The 4 methods with dispersion agree on the sign, and span 0.42 eV, or 35% of r²SCAN+rVV10's value. RPBE, without dispersion, has the same sign as r²SCAN+rVV10."}, {"quantity": "energy of the whole removal from the bulk crystal", "definition": "[one Co atom's share of the bulk crystal] + 2 NMe₃ → CoCl₂(NMe₃)₂", "eV": {"r²SCAN+rVV10": -0.46, "HSE06-D3(BJ)": -0.26, "rev-vdW-DF2": -0.51, "RPBE": -0.65, "ωB97M-V": -0.33}, "agreement": "The 4 methods with dispersion agree on the sign, and span 0.25 eV, or 54% of r²SCAN+rVV10's value. RPBE, without dispersion, has the same sign as r²SCAN+rVV10."}], "notes": ["With 1 NMe₃, the Co atom has moved 3.8 Å from its place in the rebuilt surface.", "With 2 NMe₃, a form with a ligand on a neighbouring atom may lie lower.", "With 2 NMe₃, the Co atom has moved 7.2 Å from its place in the rebuilt surface, and is already partly removed.", "In rev-vdW-DF2 a slab has next to no gap where r²SCAN+rVV10 gives it one, so those values are less sure.", "HSE06-D3(BJ)'s values are less sure, since the program warned of the starting surface, the surface with 1 NMe₃ on its Co atom, the surface with 2 NMe₃ on its Co atom and the surface without its Co atom and 2 Cl (dispersion reference change).", "D3's coefficients for Co switch near these structures, by a step of about 0.05 eV for each such atom, so HSE06-D3(BJ)'s values, and any that build on them, are less sure."], "states": {"about": "All of these are r²SCAN+rVV10's, unless a key names another method. An atom's number is its place in the cell, and a bonded neighbour is any atom within about 1.3 times the sum of the covalent radii. Atoms' moments are Hirshfeld's. A slab's gap and edges are those of the whole thin slab at its k-points, surface states and underside included, so they aren't the material's own. Where a molecule has no bound empty level, its LUMO is a state of its box. The dipole is the whole cell's, and is positive where its positive end is on top. Numbers differ from state to state. Positions are those of the reacting atom, its ligands and their bonded neighbours, or of the atoms around a vacancy, with the vacuum along +z.", "each": [{"state": "the starting surface", "formula": "Co₂₅Cl₅₀", "other_starts_relaxed_by_dft_lie_higher_by_eV": [0.15], "bonded_neighbours_Å": {"Co73": "Cl74 2.19, Cl75 2.19, Cl63 2.30, Cl45 2.39"}, "bonds_that_tie_it_to_the_surface_Å": {"Co73": [2.19, 2.19, 2.3, 2.39]}, "bader_charges_e": {"Co73": 1.1}, "moments_muB": {"cell": 75.0, "Co73": 2.51, "sizes on the other Co": "2.62 to 2.64"}, "gap_eV": {"r²SCAN+rVV10": 1.24, "HSE06-D3(BJ)": 3.71}, "band_edges_from_the_vacuum_eV": {"r²SCAN+rVV10": {"highest_filled": -6.59, "lowest_empty": -5.35}, "HSE06-D3(BJ)": {"highest_filled": -7.79, "lowest_empty": -4.08}}, "dipole_e_Å": -0.15, "positions_Å": "Cl45 9.24 -4.32 13.93; Cl63 7.39 -1.58 14.16; Co73 8.33 -3.00 15.70; Cl74 10.11 -1.91 16.36; Cl75 6.64 -4.23 16.36"}, {"state": "the surface with 1 NMe₃ on its Co atom", "formula": "Co₂₅C₃H₉NCl₅₀", "other_starts_relaxed_by_dft_lie_higher_by_eV": [0.29, 0.29], "bonded_neighbours_Å": {"Co73": "N76 2.01, Cl74 2.22, Cl60 2.23, Cl75 2.30"}, "bonds_that_tie_it_to_the_surface_Å": {"Co73": [2.22, 2.23, 2.3]}, "ligands'_bonds_to_metal_atoms_Å": ["NMe₃: N76–Co73 2.01"], "rise_from_its_starting_place_Å": 0.45, "bader_charges_e": {"Co73": 1.16, "N76": -1.07, "sum over the ligands": 0.17}, "moments_muB": {"cell": 75.0, "Co73": 2.56, "sizes on the other Co": "2.62 to 2.64"}, "gap_eV": {"r²SCAN+rVV10": 1.44, "HSE06-D3(BJ)": 3.87}, "dipole_e_Å": 0.79}, {"state": "the surface with 2 NMe₃ on its Co atom", "formula": "Co₂₅C₆H₁₈N₂Cl₅₀", "other_starts_relaxed_by_dft_lie_higher_by_eV": [0.44], "bonded_neighbours_Å": {"Co73": "N76 2.08, N89 2.10, Cl62 2.23, Cl75 2.23"}, "bonds_that_tie_it_to_the_surface_Å": {"Co73": [2.23, 2.23]}, "ligands'_bonds_to_metal_atoms_Å": ["NMe₃: N76–Co73 2.08", "NMe₃: N89–Co73 2.10"], "rise_from_its_starting_place_Å": 1.43, "bader_charges_e": {"Co73": 1.17, "N76": -1.07, "N89": -1.06, "sum over the ligands": 0.27}, "moments_muB": {"cell": 75.0, "Co73": 2.59, "sizes on the other Co": "2.62 to 2.64"}, "gap_eV": {"r²SCAN+rVV10": 1.47, "HSE06-D3(BJ)": 3.87}, "band_edges_from_the_vacuum_eV": {"r²SCAN+rVV10": {"highest_filled": -4.38, "lowest_empty": -2.91}, "HSE06-D3(BJ)": {"highest_filled": -5.4, "lowest_empty": -1.52}}, "dipole_e_Å": 1.83, "positions_Å": "Cl62 9.10 5.86 16.32; Co73 7.74 4.28 17.14; Cl75 5.77 3.63 16.32; N76 8.90 2.57 17.38; C77 8.22 1.40 16.77; C78 9.10 2.30 18.81; C79 10.23 2.75 16.74; H80 7.25 1.25 17.24; H81 8.84 0.51 16.89; H82 8.07 1.58 15.71; H83 9.71 1.39 18.95; H84 9.62 3.13 19.28; H85 8.13 2.14 19.30; H86 10.10 2.94 15.68; H87 10.74 3.59 17.20; H88 10.82 1.83 16.87; N89 7.02 5.36 18.78; C90 6.26 6.49 18.18; C91 8.10 5.90 19.62; C92 6.10 4.56 19.61; H93 6.93 7.09 17.56; H94 5.84 7.12 18.98; H95 5.46 6.10 17.56; H96 7.69 6.55 20.41; H97 8.78 6.48 18.99; H98 8.65 5.08 20.08; H99 5.67 5.19 20.40; H100 6.65 3.74 20.08; H101 5.31 4.16 18.99"}, {"state": "NMe₃", "formula": "C₃H₉N", "bader_charges_e": {"N1": -1.03}}, {"state": "the surface without its Co atom and 2 Cl", "formula": "Co₂₄Cl₄₈", "other_starts_relaxed_by_dft_lie_higher_by_eV": [1.27], "bonded_neighbours_Å": {"Cl62": "Co15 2.32, Co17 2.32", "Cl45": "Co7 2.42, Co17 2.49, Co15 2.49", "Co17": "Cl62 2.32, Cl63 2.32, Cl47 2.35, Cl49 2.49, Cl45 2.49", "Co15": "Cl62 2.32, Cl72 2.32, Cl44 2.35, Cl60 2.49, Cl45 2.49", "Cl72": "Co10 2.32, Co15 2.32", "Co10": "Cl61 2.32, Cl72 2.32, Cl58 2.35, Cl60 2.49, Cl59 2.49"}, "moments_muB": {"cell": 72.0, "sizes on the other Co": "2.62 to 2.64"}, "gap_eV": {"r²SCAN+rVV10": 1.56, "HSE06-D3(BJ)": 3.9}, "dipole_e_Å": 0.01, "positions_Å": "Co10 17.50 11.90 13.64; Co15 14.56 9.95 13.64; Co17 11.62 8.00 13.64; Cl45 14.06 7.51 13.74; Cl62 12.31 10.15 14.15; Cl72 15.25 12.10 14.15"}, {"state": "CoCl₂(NMe₃)₂", "formula": "CoC₆H₁₈N₂Cl₂", "other_starts_relaxed_by_dft_lie_higher_by_eV": [0.0, 0.0], "bonded_neighbours_Å": {"Co1": "N17 2.08, N4 2.08, Cl2 2.21, Cl3 2.21"}, "bader_charges_e": {"Co1": 1.16, "Cl2": -0.7, "Cl3": -0.69, "N4": -1.06, "N17": -1.06}, "moments_muB": {"molecule": 3.0, "Co1": 2.56, "Cl2": 0.12, "Cl3": 0.12}, "homo_lumo_gap_eV": {"r²SCAN+rVV10": 2.12, "HSE06-D3(BJ)": 4.64}, "positions_Å": "Co1 8.01 10.03 9.54; Cl2 6.04 9.49 8.69; Cl3 8.44 10.70 11.60; N4 9.08 8.25 9.40; C5 8.39 7.34 10.33; C6 10.48 8.42 9.82; C7 9.03 7.69 8.04; H8 8.88 6.36 10.34; H9 8.42 7.78 11.33; H10 7.35 7.23 10.02; H11 10.99 7.45 9.84; H12 11.00 9.07 9.11; H13 10.50 8.87 10.81; H14 9.50 6.70 8.02; H15 9.55 8.35 7.35; H16 7.99 7.60 7.73; N17 8.59 11.66 8.39; C18 8.48 11.38 6.95; C19 7.63 12.72 8.76; C20 9.95 12.11 8.71; H21 7.47 11.02 6.73; H22 9.20 10.62 6.67; H23 8.68 12.29 6.36; H24 6.62 12.38 8.53; H25 7.84 13.64 8.20; H26 7.71 12.91 9.83; H27 10.03 12.27 9.78; H28 10.19 13.03 8.18; H29 10.66 11.34 8.41"}, {"state": "CoCl₂", "formula": "CoCl₂", "bonded_neighbours_Å": {"Co1": "Cl2 2.06, Cl3 2.06"}, "bader_charges_e": {"Co1": 1.06, "Cl3": -0.53}, "moments_muB": {"molecule": 3.0, "Co1": 2.58, "Cl2": 0.21, "Cl3": 0.21}}]}, "run_times": ["r²SCAN+rVV10 relaxation in our DFT code, with the learned potential PET-MAD choosing the steps, 12 runs (72 to 101 atoms): 349 to 1,624 s each on 16 vCPUs (AMD EPYC, AMD EPYC 9755, Intel Xeon).", "r²SCAN+rVV10 single point in our DFT code, with a search for lower electronic states, 12 runs (72 to 101 atoms): 265 to 727 s each on 16 vCPUs (AMD EPYC, AMD EPYC 9755, Intel Xeon).", "search for low forms with the learned potential PET-MAD and D3(BJ), 7 runs (72 to 101 atoms): 703 to 2,204 s each on 16 vCPUs (AMD EPYC, Intel Xeon).", "search for low forms with the learned potential PET-MAD and D3(BJ) (75 atoms): 936 s on 32 vCPUs (AMD EPYC).", "rev-vdW-DF2 single point in our DFT code, with a search for lower electronic states, 5 runs (72 to 101 atoms): 110 to 640 s each on 16 vCPUs (AMD EPYC, AMD EPYC 9755).", "RPBE single point in our DFT code, with a search for lower electronic states, 5 runs (72 to 101 atoms): 76 to 509 s each on 16 vCPUs (AMD EPYC, AMD EPYC 9755, Intel Xeon 6975P-C).", "HSE06-D3(BJ) single point in our DFT code, with a search for lower electronic states, 5 runs (72 to 101 atoms): 45 to 64 s each on one H100.", "ωB97M-V single point in our DFT code, with a search for lower electronic states, 4 runs (72 to 101 atoms): 116 to 156 s each on one H100.", "anneals by molecular dynamics, and relaxations with a learned potential, and not DFT, 4 runs (72 to 101 atoms): 56 to 110 s each on one shared H100.", "search for a molecule's low forms with the learned potential OrbMol-v2, 3 runs (3 to 29 atoms): 11 to 158 s each on 8 vCPUs (AMD EPYC).", "r²SCAN+rVV10 relaxation of a molecule in our DFT code, with the learned potential OrbMol-v2 choosing the steps, 5 runs (3 to 29 atoms): 27 to 1,061 s each on 16 vCPUs (AMD EPYC, Intel Xeon).", "r²SCAN+rVV10 single point of a molecule in our DFT code, with a search for lower electronic states, 2 runs (3 to 13 atoms): 40 to 79 s each on 8 vCPUs (AMD EPYC).", "rev-vdW-DF2 single point of a molecule in our DFT code, with a search for lower electronic states, 2 runs (3 to 13 atoms): 22 to 40 s each on 8 vCPUs (AMD EPYC).", "RPBE single point of a molecule in our DFT code, with a search for lower electronic states, 2 runs (3 to 13 atoms): 11 to 25 s each on 8 vCPUs (AMD EPYC).", "HSE06-D3(BJ) single point of a molecule in our DFT code, with a search for lower electronic states (13 atoms): 30 s on 8 vCPUs (AMD EPYC).", "ωB97M-V single point of a molecule in our DFT code, with a search for lower electronic states (13 atoms): 89 s on 8 vCPUs (AMD EPYC).", "ωB97M-V single point in our DFT code, with a search for lower electronic states (72 atoms): 126 s on one H200.", "r²SCAN+rVV10 single point of a molecule in our DFT code, with a search for lower electronic states, 3 runs (29 atoms): 107 to 131 s each on 16 vCPUs (AMD EPYC, Intel Xeon).", "rev-vdW-DF2 single point of a molecule in our DFT code, with a search for lower electronic states (29 atoms): 63 s on 16 vCPUs (Intel Xeon).", "RPBE single point of a molecule in our DFT code, with a search for lower electronic states (29 atoms): 66 s on 16 vCPUs (Intel Xeon).", "HSE06-D3(BJ) single point of a molecule in our DFT code, with a search for lower electronic states (29 atoms): 131 s on 16 vCPUs (Intel Xeon).", "a run of our DFT code that needed more memory (29 atoms): 756 s on 16 vCPUs (Intel Xeon).", "ωB97M-V single point of a molecule in our DFT code, with a search for lower electronic states (29 atoms): 464 s on 32 vCPUs (Intel Xeon).", "HSE06-D3(BJ) single point of a molecule in our DFT code, with a search for lower electronic states (3 atoms): 17 s on one H200.", "ωB97M-V single point of a molecule in our DFT code, with a search for lower electronic states (3 atoms): 27 s on one H200.", "r²SCAN+rVV10 single point of the bulk crystal in our DFT code, with a search for lower electronic states (3 atoms): 8 s on 16 vCPUs (AMD EPYC).", "rev-vdW-DF2 single point of the bulk crystal in our DFT code, with a search for lower electronic states (3 atoms): 6 s on 16 vCPUs (AMD EPYC).", "RPBE single point of the bulk crystal in our DFT code, with a search for lower electronic states (3 atoms): 6 s on 16 vCPUs (AMD EPYC).", "HSE06-D3(BJ) single point of the bulk crystal in our DFT code, with a search for lower electronic states (3 atoms): 100 s on 16 vCPUs (AMD EPYC).", "ωB97M-V single point of the bulk crystal in our DFT code, with a search for lower electronic states (3 atoms): 30 s on one H200."]}